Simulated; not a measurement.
{"formula": "Bi2S3", "space_group": "R-3m", "property": "infrared spectrum", "method": {"name": "r²SCAN+rVV10, from the harmonic vibrations at Γ and the Born charges, with the response to a field in r²SCAN", "program": "dft", "known_error": "In our tests of r²SCAN on 200 measured infrared and Raman lines of 41 crystals, half of the frequencies were within 1.6% and nine in ten within 7%, soft ones worst, but no intensity was compared with a measurement."}, "notes": ["By symmetry, the optical modes are 2A1g + 2Eg, seen in Raman spectra alone; and 2A2u + 2Eu, seen in infrared spectra alone.", "Only a few kinds of bond are examined in naming a mode's motion, so it may also stretch others.", "The lines are at their harmonic, transverse frequencies. Stability away from Γ wasn't calculated. Intensities are areas, averaged over directions and for a mole of the formula as it's written. A relative one has the largest as 100, and is null where symmetry forbids the line. Brackets give the direction of the field that is absorbed. Only the main shares of the kinetic energy are given.", "The remaining notes are on the crystal's structure and ground state.", "The ground state's two gaps alone don't show whether spin–orbit coupling has inverted the bands.", "Without spin–orbit coupling, the gap in r²SCAN+rVV10 of a compound of Pb, Bi or Po can be far wider than the real one, as it is in PbTe and Bi₂Te₃.", "With spin–orbit coupling a gap in r²SCAN+rVV10 is usually too narrow, unless the bands are inverted, so it needn't be nearer the real one than the gap without."], "caution": "Some of these results are doubtful; see the notes after them.", "structure": {"cell": {"a": 4.017, "c": 28.092}, "sites": [["Bi", "6c", 0, 0, 0.3997], ["S", "3a", 0, 0, 0], ["S", "6c", 0, 0, 0.216]], "relaxed_in": "r²SCAN+rVV10", "starting_structure": "a guess, made by putting other elements into another crystal's structure, and relaxing or resizing it with learned potentials"}, "values": {"infrared_active_lines": 4, "strongest_line_cm-1": 106, "its_intensity_km_per_mol": 3618, "total_intensity_km_per_mol": 4113, "highest_polar_longitudinal_frequency_cm-1": 264, "lines": [{"frequency_cm-1": 41, "symmetry": "Eg", "relative_intensity": null, "raman_active": true, "kinetic_energy": "Bi 94%"}, {"frequency_cm-1": 84, "symmetry": "A1g", "relative_intensity": null, "raman_active": true, "kinetic_energy": "Bi 87%"}, {"frequency_cm-1": 106, "symmetry": "Eu (⊥ c)", "relative_intensity": 100, "raman_active": false, "kinetic_energy": "S 83%, Bi 17%", "motion": "stretches Bi–S"}, {"frequency_cm-1": 210, "symmetry": "Eg", "relative_intensity": null, "raman_active": true, "kinetic_energy": "S 94%"}, {"frequency_cm-1": 220, "symmetry": "Eu (⊥ c)", "relative_intensity": 5, "raman_active": false, "kinetic_energy": "S 99%", "motion": "stretches Bi–S"}, {"frequency_cm-1": 232, "symmetry": "A2u (∥ c)", "relative_intensity": 9, "raman_active": false, "kinetic_energy": "S 84%, Bi 16%", "motion": "stretches Bi–S"}, {"frequency_cm-1": 256, "symmetry": "A2u (∥ c)", "relative_intensity": 0, "raman_active": false, "kinetic_energy": "S 97%"}, {"frequency_cm-1": 269, "symmetry": "A1g", "relative_intensity": null, "raman_active": true, "kinetic_energy": "S 87%"}]}, "ground_state": {"method": "r²SCAN+rVV10", "program": "dft", "energy_above_hull_meV_per_atom": 33, "magnetic_order": "none"}, "notes_on_the_results": {"notes": ["The Born charges, as means over directions and each element's atoms, are 4.88 for Bi and −3.25 for S. A line's dipole needn't follow from the mean Born charges, since their principal values run from 2.32 to 6.15 for Bi and from −4.40 to −0.97 for S.", "Spin–orbit coupling more than halves the gap in r²SCAN+rVV10, so these values, which leave it out, may be far off.", "The remaining notes are on the crystal's structure and ground state.", "The crystal lies 33 meV per atom above another structure of this formula, a measured one (COD 9003474) in space group Pnma."]}, "run_times": {"this_property": ["r²SCAN+rVV10 finite-difference Γ-point phonons with their ground state (5 atoms, 242 k-points): 16 s on 16 vCPUs (Intel Xeon).", "r²SCAN DFPT permittivity and Born charges with their ground state (5 atoms, 242 k-points, 675-point k-mesh for the density and further k-points of its own for the field's response): 23 s on 16 vCPUs (AMD EPYC).", "Together these used 10 vCPU-minutes."]}}